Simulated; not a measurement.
{"property": "binding energies and charge levels of a defect pair", "host": "α-Al₂O₃", "formula": "Al2O3", "space_group": "R-3c", "defect": "Si on a site of Al next to Zn on a site of Al", "symbol": "Si_Al–Zn_Al", "method": "The defects' values and the gaps are calculated by DFT, and not measured. The main ones are the hybrid HSE06's, with PBE0's and r²SCAN's beside them where those were obtained. The program is the DFT code, a plane-wave PAW code, at 420 eV, with one mean-value k-point in each supercell. In every functional the cell is held at r²SCAN's lattice, and the host's sites and the distances between them are r²SCAN's. At each charge r²SCAN relaxed many starts in the small cell (sites, bonds made or broken, spins and random moves), and the best of those in the main cell. HSE06 then relaxed the best few at the charges that might be stable, with further starts where a carrier might settle on one atom. PBE0, whose gap is wider, relaxed HSE06's lowest states again. Charged cells have Kumagai and Oba's correction (Phys. Rev. B 89, 195205), by our own code, with the static permittivity. Band edges are the perfect crystal's in the same functional, a hybrid's from a coarse mesh plus r²SCAN's change to a fine one, and they aren't shifted to the measured gap. As a check of the size, r²SCAN's lowest structures were relaxed again in the large cell. There is no spin–orbit coupling, dispersion term or vibrational energy. Each run's spin is collinear and fixed. Open shells with no net spin were tried only on dangling bonds in a covalent crystal, or where some moments had turned over by themselves. Holes on separate anions were mostly tried only with parallel spins, so their net spin is undecided.", "known_error": "Against 60 measured levels of pairs, most of them in Si and none a deep one in an oxide, this method's HSE06 missed by 0.09 eV on average and by at most 0.42, so close levels or spins may be in the wrong order, and 14 of the 60 came out metastable or at or beyond a band's edge. Against 18 measured binding energies HSE06 missed by 0.21 eV on average and by at most 0.74, nearly always binding too strongly. Other functionals' values weren't checked against measurements. Levels in wide-gap oxides and nitrides are probably less sure, since they move with the share of exact exchange. The large cell moved about 95% of r²SCAN's levels and bindings by 0.09 eV or less, though it tends to move a layered host's further. Searching 61 defects again, with three times the random moves, found a lower state in HSE06 for 5 of them, by 0.2 to 0.5 eV, and at 7 of 183 stable charges.", "definitions": "The two parts are nearest neighbours of their kinds of site, and an interstitial lies beside its partner or on an atom beside it. A binding energy is the separate parts' energy less the pair's, so it's positive where they attract. At a fixed charge the parts share it in the cheapest way that their counted states allow, which may leave a hole (h⁺) or an electron (e⁻) to the crystal. At a given Fermi level each has its own stable charge, and electrons come and go at that level. A neutral defect is the lowest of its neutral state and its charged ones with their carriers given to the crystal, at the band's edge or self-trapped. Each charge has the lowest sites, shape and spin that were found for it, so a level may join states on unlike sites. Levels are thermodynamic. Stable charges, structures and unlabelled values are HSE06's. A level at or just beyond an edge is of a localised state, and may lie inside the real gap, above all where HSE06's is too narrow. Another functional's values are for the same charges, from its own valence band, and may lie outside its own gap. They're left out where no such state was obtained in it, or its lowest isn't counted. A state isn't counted if a carrier has over 30% of its weight spread on the far half of the atoms, so shallow, hydrogen-like levels are missing, and such a donor or acceptor shows as charged across the gap. Nor is one in which the host breaks down at an extreme charge, by joining its anions with more holes than the parts bring or by further atoms leaving their sites, though most that have a milder charge's shape do count, as do most pairs with v_O at +2. Such states weren't searched in full. A state's energy is its cell's less the perfect cell's, with its electrons exchanged at the valence band's top and no reservoir for its atoms. Its nearest atoms are in Å from its middle. An atom's moment is the spin in its share of the cell, which can be a neighbour's dangling bond's. A small v is a vacancy.", "notes_with_values_in_HSE06_unless_they_name_another_method": ["Some of these results are doubtful; see the notes after them."], "band_gap_eV": {"HSE06": 8.11, "PBE0": 8.86, "r2SCAN": 7.14}, "binding_energies": {"at_fixed_charge": [{"reaction": "Si_Al(+1) + Zn_Al(+1) → Si_Al–Zn_Al(+2)", "binding_eV": {"HSE06": -0.16, "PBE0": -0.15, "r2SCAN": -0.28, "r2SCAN_in_the_large_cell": -0.27}}, {"reaction": "Si_Al(+1) + Zn_Al(0) → Si_Al–Zn_Al(+1)", "binding_eV": {"HSE06": 0.16, "PBE0": 0.16, "r2SCAN": 0.17, "r2SCAN_in_the_large_cell": 0.17}}, {"reaction": "Si_Al(+1) + Zn_Al(-1) → Si_Al–Zn_Al(0)", "binding_eV": {"HSE06": 0.62, "PBE0": 0.62, "r2SCAN": 0.63, "r2SCAN_in_the_large_cell": 0.63}}, {"reaction": "Si_Al(-1) + Zn_Al(-1) → Si_Al–Zn_Al(-2)", "binding_eV": {"HSE06": -0.05, "PBE0": -0.05, "r2SCAN": -0.03, "r2SCAN_in_the_large_cell": -0.01}}, {"reaction": "Si_Al(-3) + Zn_Al(-1) → Si_Al–Zn_Al(-4)", "binding_eV": {"HSE06": -0.61, "PBE0": -0.6, "r2SCAN": -0.6, "r2SCAN_in_the_large_cell": -0.54}}], "by_fermi_level_in_HSE06": [{"fermi_level": "the valence band's top", "reaction": "Si_Al(+1) + Zn_Al(+1) → Si_Al–Zn_Al(+2)", "binding_eV": {"HSE06": -0.16}}, {"fermi_level": "mid-gap", "reaction": "Si_Al(+1) + Zn_Al(-1) → Si_Al–Zn_Al(0)", "binding_eV": {"HSE06": 0.62}}, {"fermi_level": "the conduction band's bottom", "reaction": "Si_Al(-3) + Zn_Al(-1) → Si_Al–Zn_Al(-4)", "binding_eV": {"HSE06": -0.61}}], "between_neutral_defects_in_HSE06": {"binding_eV": {"HSE06": 7.26}, "with_their_carriers_in_the_crystal": []}, "further_apart_in_r2SCAN": {"charge": 0, "about": "Some pairings beyond nearest neighbours, on the nearest pair's kinds of site, each relaxed once at its spin, with no search. A negative energy means that it's bound more strongly.", "pairings": [{"sites_apart_Å": 3.85, "energy_above_the_nearest_pair_eV": {"r2SCAN": 0.33}}]}}, "stable_charges_in_HSE06": [2, 1, 0, -2, -4], "charge_transition_levels": [{"transition": "(+2/+1)", "above_valence_band_eV": {"HSE06": 0.24, "PBE0": 0.61, "r2SCAN": -0.2, "r2SCAN_in_the_large_cell": -0.18}, "below_conduction_band_in_HSE06_eV": 7.87}, {"transition": "(+1/0)", "above_valence_band_eV": {"HSE06": 0.55, "PBE0": 0.91, "r2SCAN": 0.3, "r2SCAN_in_the_large_cell": 0.31}, "below_conduction_band_in_HSE06_eV": 7.55}, {"transition": "(0/-2)", "above_valence_band_eV": {"HSE06": 7.38, "PBE0": 7.76, "r2SCAN": 6.62, "r2SCAN_in_the_large_cell": 6.61}, "below_conduction_band_in_HSE06_eV": 0.73}, {"transition": "(-2/-4)", "above_valence_band_eV": {"HSE06": 8.09, "PBE0": 8.47, "r2SCAN": 7.37, "r2SCAN_in_the_large_cell": 7.35}, "below_conduction_band_in_HSE06_eV": 0.01}], "levels_of_metastable_charges_between": [{"transition": "(-1/-2)", "above_valence_band_eV": {"HSE06": 6.63, "r2SCAN": 5.97}, "below_conduction_band_in_HSE06_eV": 1.48}, {"transition": "(-3/-4)", "above_valence_band_eV": {"HSE06": 8.05, "PBE0": 8.42, "r2SCAN": 7.45, "r2SCAN_in_the_large_cell": 7.42}, "below_conduction_band_in_HSE06_eV": 0.06}], "parts_alone": {"Si_Al": {"stable_charges_in_HSE06": [1, -1, -2, -3], "charge_transition_levels": [{"transition": "(+1/-1)", "above_valence_band_eV": {"HSE06": 7.04, "PBE0": 7.43, "r2SCAN": 6.29, "r2SCAN_in_the_large_cell": 6.29}, "below_conduction_band_in_HSE06_eV": 1.06}, {"transition": "(-1/-2)", "above_valence_band_eV": {"HSE06": 7.74, "PBE0": 8.12, "r2SCAN": 6.89, "r2SCAN_in_the_large_cell": 6.83}, "below_conduction_band_in_HSE06_eV": 0.37}, {"transition": "(-2/-3)", "above_valence_band_eV": {"HSE06": 7.89, "PBE0": 8.27, "r2SCAN": 7.28, "r2SCAN_in_the_large_cell": 7.34}, "below_conduction_band_in_HSE06_eV": 0.22}], "levels_of_metastable_charges_between": [{"transition": "(+1/0)", "above_valence_band_eV": {"HSE06": 7.66, "r2SCAN": 6.78}, "below_conduction_band_in_HSE06_eV": 0.45}, {"transition": "(0/-1)", "above_valence_band_eV": {"HSE06": 6.43, "r2SCAN": 5.79}, "below_conduction_band_in_HSE06_eV": 1.68}]}, "Zn_Al": {"stable_charges_in_HSE06": [1, 0, -1], "charge_transition_levels": [{"transition": "(+1/0)", "above_valence_band_eV": {"HSE06": 0.56, "PBE0": 0.92, "r2SCAN": 0.24, "r2SCAN_in_the_large_cell": 0.25}, "below_conduction_band_in_HSE06_eV": 7.55}, {"transition": "(0/-1)", "above_valence_band_eV": {"HSE06": 1.02, "PBE0": 1.38, "r2SCAN": 0.76, "r2SCAN_in_the_large_cell": 0.77}, "below_conduction_band_in_HSE06_eV": 7.09}]}}, "states": [{"method": "HSE06", "charge": 2, "stable_for_fermi_levels_eV": [0.0, 0.24], "net_spin_μB": 2, "structure": "One Si lies on a 6-fold site of Al, with 6 O at 1.73 to 1.88 Å. One Zn lies on a 6-fold site of Al, with 6 O at 1.92 to 2.30 Å. Those two atoms are 3.20 Å apart. Its largest moments, in μB, are 0.65 on O, 0.25 on O, 0.24 on O, 0.17 on O, 0.17 on O and 0.14 on Zn.", "energy_eV": {"HSE06": -2874.991}, "of_which_Kumagai_Oba_correction_eV": 0.7, "nearest_atoms": ["Si 1.18 -0.69 -0.83", "Zn -1.18 0.69 0.83", "O 0.58 0.71 -0.01", "O 2.72 -0.78 0.01", "O 0.29 -1.97 0.03", "O 1.85 -1.91 -2.04", "O -0.26 -0.68 -2.03", "O 1.88 0.53 -2.08", "O -2.21 2.13 0.10", "O -2.01 -0.87 0.09", "O -0.48 1.93 2.29", "O -0.56 -0.59 2.30", "O -2.84 0.74 2.42"], "next_state_found": {"method": "HSE06", "higher_by_eV": {"HSE06": 0.14}, "net_spin_μB": 2, "structure": "One Si lies on a 6-fold site of Al, with 6 O at 1.75 to 1.88 Å. One Zn lies on a 6-fold site of Al, with 6 O at 1.91 to 2.13 Å. Those two atoms are 3.55 Å apart. Its largest moments, in μB, are 0.50 on O, 0.24 on O, 0.23 on O, 0.21 on O, 0.20 on O and 0.17 on Zn."}}, {"method": "HSE06", "charge": 1, "stable_for_fermi_levels_eV": [0.24, 0.55], "net_spin_μB": 1, "structure": "One Si lies on a 6-fold site of Al, with 6 O at 1.73 to 1.88 Å. One Zn lies on a 6-fold site of Al, with 6 O at 1.92 to 2.24 Å. Those two atoms are 3.63 Å apart. Its largest moments, in μB, are 0.20 on O, 0.20 on O, 0.17 on O, 0.16 on O and 0.14 on Zn.", "energy_eV": {"HSE06": -2874.753}, "of_which_Kumagai_Oba_correction_eV": 0.204, "nearest_atoms": ["Si -0.01 -1.39 -1.16", "Zn 0.01 1.39 1.16", "O -0.75 -0.04 -0.38", "O -0.86 -2.69 -0.31", "O 1.54 -1.47 -0.31", "O 0.70 -2.61 -2.37", "O 0.70 -0.17 -2.39", "O -1.42 -1.40 -2.41", "O -1.75 1.24 1.91", "O 0.96 -0.09 1.93", "O 0.78 2.99 1.95", "O -0.73 2.65 -0.29", "O 1.47 1.34 -0.30"], "next_state_found": {"method": "HSE06", "higher_by_eV": {"HSE06": 0.03}, "net_spin_μB": 1, "structure": "One Si lies on a 6-fold site of Al, with 6 O at 1.76 to 1.89 Å. One Zn lies on a 6-fold site of Al, with 6 O at 1.92 to 2.12 Å. Those two atoms are 3.45 Å apart. Its largest moments, in μB, are 0.23 on O, 0.18 on O, 0.17 on O, 0.15 on O and 0.14 on Zn."}}, {"method": "HSE06", "charge": 0, "stable_for_fermi_levels_eV": [0.55, 7.38], "net_spin_μB": 0, "structure": "One Si lies on a 6-fold site of Al, with 6 O at 1.81 Å. One Zn lies on a 6-fold site of Al, with 6 O at 1.91 to 2.25 Å. Those two atoms are 2.80 Å apart.", "energy_eV": {"HSE06": -2874.202}, "of_which_Kumagai_Oba_correction_eV": 0, "nearest_atoms": ["Si 0.00 0.00 -1.40", "Zn 0.00 0.00 1.40", "O 0.71 1.27 -0.32", "O -1.45 -0.02 -0.31", "O 0.74 -1.25 -0.31", "O -0.70 -1.39 -2.33", "O -0.86 1.30 -2.33", "O 1.56 0.09 -2.33", "O -0.80 1.63 2.00", "O -1.01 -1.51 2.00", "O 1.81 -0.12 2.00"], "next_state_found": {"method": "HSE06", "higher_by_eV": {"HSE06": 0.09}, "net_spin_μB": 0, "structure": "One Si lies on a 6-fold site of Al, with 6 O at 1.72 to 1.88 Å. One Zn lies on a 6-fold site of Al, with 6 O at 1.92 to 2.31 Å. Those two atoms are 3.69 Å apart."}}, {"method": "HSE06", "charge": -1, "stable_for_fermi_levels_eV": null, "net_spin_μB": 1, "structure": "One Si lies on a 6-fold site of Al, with 3 O at 1.68 to 1.74 Å. One Zn lies on a 6-fold site of Al, with 6 O at 1.92 to 2.20 Å. Those two atoms are 3.48 Å apart. Its largest moments, in μB, are 0.50 on Si and 0.10 on O.", "energy_eV": {"HSE06": -2866.072}, "of_which_Kumagai_Oba_correction_eV": 0.11}, {"method": "HSE06", "charge": -2, "stable_for_fermi_levels_eV": [7.38, 8.09], "net_spin_μB": 0, "structure": "One Si lies between the sites, with 3 O at 1.68 to 1.72 Å. One Zn lies on a 6-fold site of Al, with 6 O at 1.93 to 2.23 Å. A 6-fold site of Al is empty, 1.35 Å from the Si and 3.22 Å from the Zn. Those two atoms are 2.80 Å apart.", "energy_eV": {"HSE06": -2859.445}, "of_which_Kumagai_Oba_correction_eV": 0.519, "nearest_atoms": ["Si -0.79 -0.48 0.37", "Zn 1.60 0.95 0.60", "O 0.77 -0.71 -0.19", "O -1.71 -1.86 -0.10", "O -1.57 0.97 -0.13", "O 3.37 1.02 -0.17", "O 0.54 2.38 -0.17", "O -0.04 0.87 -2.41", "O -2.35 -0.48 -2.41", "O -0.04 -1.83 -2.44", "O 2.30 -0.42 2.10", "O 2.40 2.23 2.13", "O 0.11 1.17 2.24", "Al -0.78 -0.43 2.72", "Al -0.81 -0.48 -3.44", "O 0.04 -2.17 2.11", "O -2.68 -0.37 2.11"], "next_state_found": {"method": "HSE06", "higher_by_eV": {"HSE06": 0.04}, "net_spin_μB": 0, "structure": "One Si lies between the sites, with 3 O at 1.68 to 1.73 Å. One Zn lies on a 6-fold site of Al, with 6 O at 1.93 to 2.31 Å. A 6-fold site of Al is empty, 1.32 Å from the Si and 3.65 Å from the Zn. Those two atoms are 2.94 Å apart."}}, {"method": "HSE06", "charge": -3, "stable_for_fermi_levels_eV": null, "net_spin_μB": 1, "structure": "One Si lies 0.94 Å from a 6-fold site of Al, with 3 O at 1.78 to 2.00 Å. One Zn lies on a 6-fold site of Al, with 6 O at 1.94 to 2.20 Å. Those two atoms are 2.80 Å apart. Its largest moments, in μB, are 0.56 on Si.", "energy_eV": {"HSE06": -2851.308}, "of_which_Kumagai_Oba_correction_eV": 1.254}, {"method": "HSE06", "charge": -4, "stable_for_fermi_levels_eV": [8.09, 8.11], "net_spin_μB": 0, "structure": "One Si lies 0.86 Å from a 6-fold site of Al, with 2 O at 1.75 to 1.82 Å. One Zn lies on a 6-fold site of Al, with 6 O at 1.95 to 2.28 Å. Those two atoms are 3.11 Å apart. Of the host's other atoms, these have drawn apart: Al–O from 1.97 to 2.79 Å and Al–O from 1.86 to 2.74 Å.", "energy_eV": {"HSE06": -2843.261}, "of_which_Kumagai_Oba_correction_eV": 2.23, "nearest_atoms": ["Si -0.04 -1.38 -0.72", "Zn 0.04 1.38 0.72", "O -0.93 0.11 -0.91", "O -1.07 -2.88 -0.69", "O -1.75 1.21 1.46", "O 0.86 2.98 1.47", "O 1.20 0.04 1.57", "O -0.67 2.67 -0.83", "O 1.57 1.32 -0.81", "Al 1.76 -2.22 -1.96", "O 2.32 -1.40 -0.52", "Al 0.07 -1.36 1.65"], "next_state_found": {"method": "HSE06", "higher_by_eV": {"HSE06": 0.07}, "net_spin_μB": 0, "structure": "One Si lies 0.88 Å from a 6-fold site of Al, with 2 O at 1.75 to 1.83 Å. One Zn lies on a 6-fold site of Al, with 6 O at 1.94 to 2.20 Å. Those two atoms are 2.71 Å apart. Of the host's other atoms, these have drawn apart: O–Al from 1.86 to 2.66 Å and O–Al from 1.97 to 2.75 Å."}}, {"method": "HSE06", "charge": -5, "stable_for_fermi_levels_eV": null, "net_spin_μB": 1, "structure": "One Si lies between the sites, with 2 O at 1.72 to 2.01 Å and 1 Zn at 2.25 Å. One Zn lies 0.45 Å from a 6-fold site of Al, with 5 O at 1.94 to 2.51 Å and 1 Si at 2.25 Å. A 6-fold site of Al is empty, 1.04 Å from the Si and 3.06 Å from the Zn. Those two atoms are 2.25 Å apart. Of the host's other atoms, these have drawn apart: Al–O from 1.97 to 2.64 Å and Al–O from 1.97 to 2.71 Å. Its largest moments, in μB, are 0.55 on Si.", "energy_eV": {"HSE06": -2834.124}, "of_which_Kumagai_Oba_correction_eV": 3.813}], "search": {"charges_tried": [-6, -5, -4, -3, -2, -1, 0, 1, 2], "r2SCAN_relaxations_in_the_small_cell": 541, "r2SCAN_relaxations_in_the_main_cell": 65, "HSE06_relaxations": 32}, "host_crystal": {"lattice": "relaxed in r²SCAN", "primitive_cell_Å": ["-4.7587 0.0000 0.0000", "2.3794 -4.1212 0.0000", "-2.3794 1.3737 4.3315"], "atoms_Å": ["Al -4.7587 0.0000 1.9243", "Al 0.0000 -2.7474 2.4072", "Al -2.3794 -1.3737 0.2415", "Al -2.3794 -1.3737 4.0901", "O -3.3008 0.0000 3.2487", "O -1.4579 -2.7474 1.0829", "O -3.1083 -2.8586 3.2487", "O -1.6504 0.1112 1.0829", "O -0.7289 -1.2626 3.2487", "O -4.0298 -1.4849 1.0829"], "static_permittivity_in_r2SCAN_xx_yy_zz": [9.3, 9.3, 11.3], "supercells": {"small": {"atoms": 80, "nearest_image_Å": 9.5}, "main": {"atoms": 190, "nearest_image_Å": 12.7, "matrix": [[-2, -3, -1], [0, 2, -1], [3, 0, -1]], "k_point": [0.23, -0.23, -0.25]}, "large": {"atoms": 380, "nearest_image_Å": 16.1}}}, "notes_on_the_results": {"notes_with_values_in_HSE06_unless_they_name_another_method": ["Si_Al–Zn_Al(-4) has more electrons than such parts usually hold, near the conduction band, so some may be the host's own.", "Si_Al–Zn_Al(-4) fits a point charge poorly, so its correction may be off by 0.2 eV, by a rough estimate.", "Si_Al(-2) has more electrons than such parts usually hold, near the conduction band, so some may be the host's own.", "Si_Al(-3) has more electrons than such parts usually hold, near the conduction band, so some may be the host's own."]}, "run_times": ["search of many r²SCAN relaxations, four at a time, in the small cell, 12 runs (80 atoms): 529 to 1,020 s each on 16 vCPUs (AMD EPYC).", "r²SCAN relaxation, in the main cell, 67 runs: 32 to 357 s each on 8 vCPUs (AMD EPYC, Intel Xeon).", "HSE06 band edges, in the primitive cell (10 atoms): 9 s on 32 vCPUs (AMD EPYC).", "r²SCAN band edges, in the primitive cell, 2 runs (10 atoms): 8 to 29 s each on 32 vCPUs (AMD EPYC).", "HSE06 relaxation, in the main cell, 32 runs: 5 to 15 s each on one H100.", "HSE06 relaxation, in the main cell: 833 s on 16 vCPUs (AMD EPYC).", "r²SCAN relaxation, in the large cell: 32 s on 32 vCPUs (AMD EPYC).", "r²SCAN relaxation, in the large cell, 6 runs: 5 to 10 s each on one H100.", "PBE0 relaxation, in the main cell, 7 runs: 5 to 8 s each on one H100.", "PBE0 band edges, in the primitive cell (10 atoms): 10 s on 32 vCPUs (AMD EPYC)."]}